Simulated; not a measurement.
{"formula": "ZnWO4", "space_group": "P2/c", "property": "relaxed structure and ground state", "method": {"name": "vdW-DF-cx", "program": "VASP 6.6.1", "in_general": "The crystal is relaxed with density functional theory in VASP, a plane-wave PAW code, using vdW-DF-cx, a nonlocal van der Waals functional, with spin. DFT starts from a learned potential's guess (PET-MAD or PET-OMat) where that lies near the starting structure, and from the starting structure too where the guess goes far. A few collinear magnetic orders are tried wherever a moment survives, and the relaxation keeps the starting symmetry unless such an order lowers it. All this is at 0 K, for perfectly ordered crystals, without zero-point energy, spin–orbit coupling or a Hubbard U. VASP gives the energies, forces and stresses, and our own optimiser moves the atoms and the cell, with the stress corrected for the finite cutoff."}, "values": {"volume_Å3_per_atom": 10.97, "density_g_per_cm3": 7.9, "formation_energy_eV_per_atom": -2.024, "band_gap_eV": 2.84, "least_direct_gap_eV": 2.88, "magnetic_order": "none"}, "structure": {"cell": {"a": 4.672, "b": 5.724, "c": 4.921, "beta": 90.56}, "sites": [["Zn", "2e", 0, 0.1784, 0.25], ["W", "2f", 0.5, 0.6814, 0.25], ["O", "4g", 0.243, 0.123, 0.5968], ["O", "4g", 0.2822, 0.3948, 0.0649]], "relaxed_in": "vdW-DF-cx", "starting_structure": "a measured one from the Crystallography Open Database", "before_relaxation": {"space_group": "P2/c", "cell": {"a": 4.699, "b": 5.729, "c": 4.937, "beta": 90.61}, "sites": [["Zn", "2e", 0, 0.184, 0.25], ["W", "2f", 0.5, 0.6826, 0.25], ["O", "4g", 0.2435, 0.1223, 0.6004], ["O", "4g", 0.2831, 0.3949, 0.0637]]}}, "measured": ["Measured at 293 K: a = 4.699 Å, b = 5.729 Å, c = 4.937 Å and β = 90.61° (Acta Chemica Scandinavica, 1999; COD 1520641). The relaxed volume is 1.0% smaller. In the measured cell, the relaxed fractional coordinates put every atom within 0.04 Å of its measured place."], "notes_on_the_results": {"notes": ["Relaxed ZnWO₄: space group P2/c, 12 atoms in the primitive cell, 10.97 Å³ per atom, 7.90 g/cm³", "Neighbours: Zn has 6 O (2 at 2.03, 2 at 2.06 and 2 at 2.20 Å) [ZnO₆ octahedron, angles 77 to 105°]. W has 6 O (2 at 1.80, 2 at 1.91 and 2 at 2.13 Å) [WO₆ octahedron, uneven bonds, angles 75 to 103°]. O1 has 1 W at 1.80 Å and 2 Zn at 2.06 and 2.20 Å. O2 has 2 W at 1.91 and 2.13 Å and 1 Zn at 2.03 Å. The shortest Zn–Zn distance is 3.20 Å, W–W 3.22 Å and Zn–W 3.47 Å.", "Formation energy: −2.024 eV per atom, from hcp Zn (space group P6_3/mmc), bcc W (space group Im-3m) and O₂ molecules.", "Magnetism: no moments survive from a start with parallel spins.", "Band gap (vdW-DF-cx): 2.84 eV, indirect, from a point near k = (0.24, 0.5, 0.39) to the zone-boundary point k = (0, 0.5, 0). The least direct gap is 2.88 eV, at the zone-boundary point k = (0, 0.5, 0). Here k is in the reciprocal axes of the conventional cell."]}, "run_times": {"this_calculation": ["VASP, vdW-DF-cx single point, 2 runs (12 atoms): 1.8 min (36 k-points, spin-polarised, light settings) and 3.1 min (144 k-points) on 16 vCPUs.", "The learned potential PET-OMat, finite-difference Hessian to precondition DFT's relaxation (12 atoms): 9 s on 4 vCPUs (AMD EPYC).", "VASP, vdW-DF-cx relaxation (12 atoms, 36 k-points, 4 steps): 1.9 min on 16 vCPUs (AMD EPYC).", "VASP, vdW-DF-cx single point with band energies (12 atoms, 72 k-points, bands at 190 k-points): 3.5 min on 16 vCPUs (AMD EPYC).", "Together these used 2.7 vCPU-hours."]}}